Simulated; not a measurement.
{"title": "On fluorinated β-Ga₂O₃(010), with 11.6 F per nm², one Ga atom takes 1 OH in exchange for the surface's halide", "sort": "ligand exchange", "process": "A model of a step in thermal atomic layer etching. Materials and reagents are varied systematically, so this pair needn't be a known or workable etch.", "surface": "fluorinated β-Ga₂O₃(010), with 11.6 F per nm². The reacting atom is one of the top Ga atoms, chosen for its bonds to F. It starts with 3 F and 2 O as neighbours, of which no F is terminal.", "notation": "Each energy is that of its equation's right side less the left, so it's negative where energy is released. What isn't in square brackets is a gas.", "series": [{"series": "On fluorides and fluorinated surfaces, a metal atom takes 1 OH in exchange for the surface's halide", "what_changes": "the surface", "here": "fluorinated β-Ga₂O₃(010), with 11.6 F per nm²"}, {"series": "On fluorinated β-Ga₂O₃(010), with 11.6 F per nm², one Ga atom takes 1 of an anionic ligand in exchange for the surface's halide", "what_changes": "the ligand", "here": "OH"}, {"series": "On fluorinated β-Ga₂O₃(010), with 11.6 F per nm², one Ga atom takes one OH after another", "what_changes": "their number", "here": 1}], "method": {"slab": "The slab was cut from the bulk crystal, with 6 planes, of which the lowest 2 are held. Some of the top layer's O were each exchanged for two F, at places that were sought with the learned potential PET-MAD and ranked in r²SCAN+rVV10. Its back has the same ending, which is held too. For this record DFT relaxed all but the 48 held atoms of the slab's 136 (Ga₄₈O₅₆F₃₂), in a periodic cell of 11.59 by 12.21 Å at 104° (1.37 nm²) that is 30 Å high.", "dft": "Plane-wave PAW DFT in our DFT code, with a cutoff of 570 eV (around which the plane waves fade out), the Γ point alone, Gaussian smearing of 0.02 eV and a dipole correction. Each gas is one molecule in a box, at the same cutoff. Structures were converged on r²SCAN+rVV10's own forces, to 0.03 eV/Å unless a doubt says otherwise, by our optimiser, in which a learned potential only chooses the next point. Each energy is then a single point with a search for lower electronic states, magnetic ones included. The values in HSE06-D3(BJ), rev-vdW-DF2, RPBE and ωB97M-V are such single points on r²SCAN+rVV10's structures, and not those methods' own minima or saddles. RPBE has no dispersion term, so can put a state that dispersion binds, as it does a large adsorbed molecule, far too high.", "search": "Each changed surface was searched with the potential PET-MAD-S 1.6, learned from r²SCAN without spin, with D3(BJ) added, in 144 to 624 relaxations from random starts, short hot dynamics, ligands placed anew and hops of anions. Only forms in which every ligand is whole and bonded to the reacting atom, and no other metal atom has moved by over 1.6 Å, were counted. Those counts include a deeper search, from new starts and with more moves of anions, for the surface without its Ga atom and 3 F. The vacancy was also searched without the limit on moves. Molecules' shapes and spins were searched with the learned potential OrbMol-v2. DFT relaxed the lowest one or few of each, and its own lowest is given. A lower form may exist."}, "known_errors": ["This sort missed our check against the temperatures at which chlorosilanes and TiCl₄ begin to etch fluoride powders, which tests only an order. Over 17 cases, the energy of an atom's whole removal from one flat face in r²SCAN+rVV10 put 28 of 38 like pairs (74%) in the measured order, where the mark was 75% and chance gives 50%. Those cases rest on seven slabs, and no other ligand or sort of surface was tested.", "A search with twice the effort and another seed led DFT to a form of one of the changed surfaces over 0.1 eV lower in 11 of 46 repeated cases (by up to 1.33 eV). Those repeats were made without any deeper search. On halides, slabs with 1.5 to 2.1 times the atoms changed 12 cases' energies by 0.076 eV on average (2.1% of their mean size), and by at most 0.22. VASP, on the same structures and where it found the same total moments, changed 26 cases' energies by 0.035 eV on average (1.3% of their mean size), and by at most 0.18. A finer k-mesh changed 24 cases' energies by 0.007 eV on average (0.2% of their mean size), and by at most 0.08.", "With two or more ligands on the atom, one search alone can miss a far lower form. ", "Molecules and crystals passed our check of the changes between like cases, against measured or tabulated enthalpies, which include the vibrations that these energies lack. r²SCAN+rVV10's mean errors, with their shares of the enthalpies' mean size, were 0.17 eV (5%) for 19 sublimations of halides, 0.10 eV (9%) for 13 gaseous dimers and adducts, 0.31 eV (33%) for 9 gas reactions that each exchange two to four F for Cl (half of it from InF₃ alone) and 0.33 eV (35%) for 4 reactions that form gaseous acetylacetonates. In the first two groups its values mostly lie above the enthalpies. On r²SCAN+rVV10's structures the four shares were 4, 8, 50 and 52% in HSE06-D3(BJ); 11, 10, 39 and 46% in rev-vdW-DF2; 43, 42, 41 and 53% in RPBE; 4, 5, 35 and 24% in ωB97M-V.", "Energies are electronic ones, extrapolated to no smearing, with no zero-point, thermal or entropy terms and no spin–orbit coupling. They hold for this slab and coverage, and the slab's size wasn't varied for this case.", "These are differences between minima. No barrier was calculated, nor any decomposition of the ligands, and each gas is the one written molecule, though some would condense or form larger ones."], "values": [{"quantity": "energy to take up the last ligand from its acid", "definition": "[the starting surface] + H₂O → [the surface with 1 OH on its Ga atom and 1 F fewer] + HF", "eV": {"r²SCAN+rVV10": -0.08, "HSE06-D3(BJ)": -0.14, "rev-vdW-DF2": -0.12, "RPBE": -0.03, "ωB97M-V": -0.1}, "agreement": "The 4 methods with dispersion agree on the sign, and span 0.06 eV."}, {"quantity": "energy for the atom to leave with its ligands", "definition": "[the surface with 1 OH on its Ga atom and 1 F fewer] → [the surface without its Ga atom and 3 F] + GaF₂(OH)", "eV": {"r²SCAN+rVV10": 5.22, "HSE06-D3(BJ)": 4.64, "rev-vdW-DF2": 4.25, "RPBE": 2.42, "ωB97M-V": 5.17}, "agreement": "The 4 methods with dispersion agree on the sign, and span 0.97 eV, or 19% of r²SCAN+rVV10's value. RPBE, without dispersion, has the same sign as r²SCAN+rVV10."}, {"quantity": "energy for the atom to leave as its plain halide", "definition": "[the starting surface] → [the surface without its Ga atom and 3 F] + GaF₃", "eV": {"r²SCAN+rVV10": 4.97, "HSE06-D3(BJ)": 4.35, "rev-vdW-DF2": 3.98, "RPBE": 2.21, "ωB97M-V": 4.9}, "agreement": "The 4 methods with dispersion agree on the sign, and span 0.99 eV, or 20% of r²SCAN+rVV10's value. RPBE, without dispersion, has the same sign as r²SCAN+rVV10."}, {"quantity": "energy of the whole removal from this site", "definition": "[the starting surface] + H₂O → [the surface without its Ga atom and 3 F] + GaF₂(OH) + HF", "eV": {"r²SCAN+rVV10": 5.14, "HSE06-D3(BJ)": 4.5, "rev-vdW-DF2": 4.13, "RPBE": 2.39, "ωB97M-V": 5.07}, "agreement": "The 4 methods with dispersion agree on the sign, and span 1.01 eV, or 20% of r²SCAN+rVV10's value. RPBE, without dispersion, has the same sign as r²SCAN+rVV10."}, {"quantity": "energy of the vacancy's healing", "definition": "[the surface without its Ga atom and 3 F] → [the surface without its Ga atom and 3 F, with its other metal atoms free to change sites]", "eV": {"r²SCAN+rVV10": -1.22, "HSE06-D3(BJ)": -1.05, "rev-vdW-DF2": -0.94, "RPBE": -0.64, "ωB97M-V": -1.12}, "agreement": "The 4 methods with dispersion agree on the sign, and span 0.28 eV, or 23% of r²SCAN+rVV10's value. RPBE, without dispersion, has the same sign as r²SCAN+rVV10."}], "notes": ["The energies of leaving and removal are to the vacancy at the atom's own site. Adding the energy of healing gives them once its neighbours have moved."], "states": {"about": "All of these are r²SCAN+rVV10's, unless a key names another method. An atom's number is its place in the cell, and a bonded neighbour is any atom within about 1.3 times the sum of the covalent radii. A slab's gap and edges are those of the whole thin slab at its k-points, surface states and underside included, so they aren't the material's own. Where a molecule has no bound empty level, its LUMO is a state of its box. The dipole is the whole cell's, and is positive where its positive end is on top. Numbers differ from state to state. Positions are those of the reacting atom, its ligands and their bonded neighbours, or of the atoms around a vacancy, with the vacuum along +z.", "each": [{"state": "the starting surface", "formula": "Ga₄₈O₅₆F₃₂", "bonded_neighbours_Å": {"Ga125": "O102 1.85, O116 1.87, F109 1.93, F131 1.94, F129 1.98"}, "bonds_that_tie_it_to_the_surface_Å": {"Ga125": [1.85, 1.87, 1.93, 1.94, 1.98]}, "bader_charges_e": {"Ga125": 2.11}, "gap_eV": {"r²SCAN+rVV10": 3.34, "HSE06-D3(BJ)": 4.58}, "band_edges_from_the_vacuum_eV": {"r²SCAN+rVV10": {"highest_filled": -8.92, "lowest_empty": -5.59}, "HSE06-D3(BJ)": {"highest_filled": -9.83, "lowest_empty": -5.24}}, "dipole_e_Å": 0.0, "positions_Å": "O102 4.33 -0.01 13.62; F109 5.69 2.14 14.81; O116 2.88 2.11 14.84; Ga125 4.26 0.91 15.23; F129 5.79 0.00 16.08; F131 2.89 0.00 16.27"}, {"state": "the surface with 1 OH on its Ga atom and 1 F fewer", "formula": "Ga₄₈HO₅₇F₃₁", "other_starts_relaxed_by_dft_lie_higher_by_eV": [0.17, 0.18, 0.19], "bonded_neighbours_Å": {"Ga125": "O102 1.86, O116 1.88, O136 1.93, F109 1.92, F129 2.06"}, "bonds_that_tie_it_to_the_surface_Å": {"Ga125": [1.86, 1.88, 1.92, 2.06]}, "ligands'_bonds_to_metal_atoms_Å": ["OH: O136–Ga125 1.93, O136–Ga127 1.98"], "rise_from_its_starting_place_Å": 0.01, "bader_charges_e": {"Ga125": 2.07, "O136": -1.21, "sum over the ligands": -0.6}, "gap_eV": {"r²SCAN+rVV10": 3.35, "HSE06-D3(BJ)": 4.6}, "band_edges_from_the_vacuum_eV": {"r²SCAN+rVV10": {"highest_filled": -8.71, "lowest_empty": -5.36}, "HSE06-D3(BJ)": {"highest_filled": -9.62, "lowest_empty": -5.02}}, "dipole_e_Å": 0.16, "positions_Å": "O102 4.34 0.00 13.62; F109 5.67 2.11 14.83; O116 2.84 2.10 14.84; Ga125 4.23 0.91 15.24; Ga127 1.56 -0.86 15.24; F129 5.85 -0.04 16.10; O136 2.95 -0.01 16.36; H137 3.37 -0.73 16.85"}, {"state": "H₂O", "formula": "H₂O", "bonded_neighbours_Å": {"H1": "O2 0.96"}, "bader_charges_e": {"H1": 0.57, "O2": -1.14}}, {"state": "HF", "formula": "HF", "bonded_neighbours_Å": {"H1": "F2 0.92"}, "bader_charges_e": {"H1": 0.72, "F2": -0.72}}, {"state": "the surface without its Ga atom and 3 F", "formula": "Ga₄₇O₅₆F₂₉", "other_starts_relaxed_by_dft_lie_higher_by_eV": [0.31], "bonded_neighbours_Å": {"Ga125": "F129 1.74, O103 1.90, O102 1.94, O115 1.96, O113 2.07", "O115": "Ga117 1.78, Ga99 1.89, Ga125 1.96", "O102": "Ga81 1.84, Ga98 1.87, Ga125 1.94", "Ga117": "F131 1.72, F110 1.94, O115 1.78, O90 1.88", "F129": "Ga125 1.74", "F127": "Ga124 1.72", "Ga97": "O112 1.91, O101 1.92, O85 1.93, O105 2.07, O73 2.13, F110 1.94", "Ga124": "F127 1.72, F109 1.87, O114 1.83, O101 1.87"}, "gap_eV": {"r²SCAN+rVV10": 3.19, "HSE06-D3(BJ)": 4.46}, "dipole_e_Å": -0.48, "positions_Å": "Ga97 4.27 13.74 13.60; O102 1.35 11.76 13.66; O115 -0.17 13.72 14.86; Ga117 1.11 14.94 15.05; Ga124 4.48 10.82 15.21; Ga125 -0.06 11.77 14.98; F127 4.19 11.77 16.62; F129 -0.16 11.69 16.72"}, {"state": "GaF₂(OH)", "formula": "GaHOF₂", "bonded_neighbours_Å": {"Ga1": "F3 1.72, F2 1.73, O4 1.75"}, "bader_charges_e": {"Ga1": 1.99, "F2": -0.71, "F3": -0.7, "O4": -1.17}, "homo_lumo_gap_eV": {"r²SCAN+rVV10": 6.12, "HSE06-D3(BJ)": 7.3}, "positions_Å": "Ga1 8.06 7.79 8.10; F2 8.76 8.05 6.54; F3 6.98 6.46 8.25; O4 8.41 8.82 9.47; H5 9.02 9.52 9.26"}, {"state": "GaF₃", "formula": "GaF₃", "bonded_neighbours_Å": {"Ga1": "F4 1.72, F2 1.72, F3 1.72"}, "bader_charges_e": {"Ga1": 2.07, "F4": -0.69}}, {"state": "the surface without its Ga atom and 3 F, with its other metal atoms free to change sites", "formula": "Ga₄₇O₅₆F₂₉", "other_starts_relaxed_by_dft_lie_higher_by_eV": [0.27, 0.5], "bonded_neighbours_Å": {"Ga124": "O112 1.88, O114 1.89, O102 1.91, O103 1.95, F127 1.94", "O114": "Ga116 1.81, Ga124 1.89, Ga99 1.94", "O102": "Ga81 1.82, Ga98 1.89, Ga124 1.91", "Ga116": "F130 1.72, F126 1.92, O114 1.81, O90 1.85", "F127": "Ga125 1.87, Ga124 1.94", "Ga97": "O85 1.89, O111 1.89, O101 1.93, O105 2.02, O73 2.20, F126 1.94", "Ga98": "O86 1.87, O112 1.88, O102 1.89, O107 1.96, O74 1.98", "Ga125": "F128 1.86, F127 1.87, F110 1.90, F109 1.90, O103 2.02, O104 2.03"}, "gap_eV": {"r²SCAN+rVV10": 3.37, "HSE06-D3(BJ)": 4.61}, "dipole_e_Å": -0.31}]}, "run_times": ["r²SCAN+rVV10 relaxation in our DFT code, with the learned potential PET-MAD choosing the steps, 11 runs (132 to 137 atoms): 33 to 250 s each on 16 vCPUs (AMD EPYC, Intel Xeon).", "r²SCAN+rVV10 single point in our DFT code, with a search for lower electronic states, 11 runs (132 to 137 atoms): 56 to 320 s each on 16 vCPUs (AMD EPYC, Intel Xeon).", "search for low forms with the learned potential PET-MAD and D3(BJ), 3 runs (132 to 137 atoms): 1,771 to 3,575 s each on 16 vCPUs (AMD EPYC, Intel Xeon).", "search for low forms with the learned potential PET-MAD and D3(BJ), 3 runs (132 to 136 atoms): 1,759 to 1,982 s each on 32 vCPUs (AMD EPYC, Intel Xeon).", "rev-vdW-DF2 single point in our DFT code, with a search for lower electronic states, 4 runs (132 to 137 atoms): 44 to 71 s each on 16 vCPUs (AMD EPYC).", "RPBE single point in our DFT code, with a search for lower electronic states, 4 runs (132 to 137 atoms): 32 to 59 s each on 16 vCPUs (AMD EPYC, Intel Xeon).", "HSE06-D3(BJ) single point in our DFT code, with a search for lower electronic states, 3 runs (132 to 136 atoms): 14 to 20 s each on one H200.", "ωB97M-V single point in our DFT code, with a search for lower electronic states, 3 runs (132 to 136 atoms): 28 to 46 s each on one H200.", "HSE06-D3(BJ) single point in our DFT code, with a search for lower electronic states (137 atoms): 20 s on one H100.", "ωB97M-V single point in our DFT code, with a search for lower electronic states (137 atoms): 44 s on one H100.", "search for a molecule's low forms with the learned potential OrbMol-v2, 4 runs (2 to 5 atoms): 8 to 16 s each on 8 vCPUs (AMD EPYC).", "r²SCAN+rVV10 relaxation of a molecule in our DFT code, with the learned potential OrbMol-v2 choosing the steps, 4 runs (2 to 5 atoms): 12 to 27 s each on 16 vCPUs (AMD EPYC, Intel Xeon).", "r²SCAN+rVV10 single point of a molecule in our DFT code, with a search for lower electronic states, 4 runs (2 to 5 atoms): 29 to 211 s each on 8 vCPUs (AMD EPYC, Intel Xeon).", "rev-vdW-DF2 single point of a molecule in our DFT code, with a search for lower electronic states, 4 runs (2 to 5 atoms): 18 to 127 s each on 8 vCPUs (AMD EPYC, Intel Xeon).", "RPBE single point of a molecule in our DFT code, with a search for lower electronic states, 4 runs (2 to 5 atoms): 9 to 55 s each on 8 vCPUs (AMD EPYC, Intel Xeon).", "HSE06-D3(BJ) single point of a molecule in our DFT code, with a search for lower electronic states, 4 runs (2 to 5 atoms): 19 to 169 s each on 8 vCPUs (AMD EPYC, Intel Xeon).", "ωB97M-V single point of a molecule in our DFT code, with a search for lower electronic states, 3 runs (2 to 4 atoms): 61 to 66 s each on 8 vCPUs (AMD EPYC).", "a run of our DFT code that needed more memory (5 atoms): 248 s on 8 vCPUs (Intel Xeon).", "ωB97M-V single point of a molecule in our DFT code, with a search for lower electronic states (5 atoms): 16 s on one H100."]}